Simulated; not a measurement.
{"material": "amorphous Zr₆₀Ta₄₀ oxide", "family": "amorphous high-κ oxides", "design": {"base": "Zr", "second": "Ta", "second_percent": 40, "third": null, "third_percent": 0, "fourth": null, "fourth_percent": 0, "nitrogen": 0}, "nominal_atomic_percent": {"O": 68.75, "Ta": 12.5, "Zr": 18.75}, "method": "One cell of this glass, which learned potentials quenched from the melt and DFT then relaxed. One cell's values scatter about the glass's. Springs kept the hot anions from pairing. So fast a quench leaves more disorder than a real glass has, and the composition may really crystallise or unmix. VASP then calculated the cells in r²SCAN+rVV10 at one k-point, without spin. A cell counts as relaxed if no force is over 0.15 eV/Å. A learned potential proposes how the ions follow a strain or a field, and directions in which it slides are pinned. That can leave one cell's modulus a fifth too high. The moduli are Voigt's averages, an upper bound. Neighbours are counted within 1.32 times the cation's usual distance to its three nearest anions, and their means are over the cations. The mean bond length averages each kind of bond's median. The formation energy is from the elements' crystals and molecules, whose runs had their own cutoff and k-meshes, with no correction. The electrons' responses are plain r²SCAN's. The spectrum is of independent electrons on a finer mesh, with the empty bands raised by HSE06's shift. Tauc's line is fitted where α is 30,000 to 200,000 per cm, and no gap is given where it ends well below the cells' lowest transitions. The index is at 633 nm, from ε∞ in a finite field, with that spectrum's dispersion.", "check_against_measurements": {"summary": "Against measurements on dense films and bulk glasses of oxides and oxynitrides, this method's mean error, and its root-mean-square error in a change, were: density 1% low and 5% (45 cases); Young's modulus 18% low and 21% (29 cases); index 1% high and 3% (34 cases); dielectric constant κ 3% low and 37% (76 cases); Tauc gap 13% low and 23% (31 cases, and 1 with no value). Over amorphous materials of all sorts, they were 1% high and 2% for 50 bond lengths, and 1% high and 13% for 53 coordination numbers. No formation energy or thermal conductivity was compared.", "properties": {"density": {"bar": "met", "least_change_taken_as_resolved": "12%"}, "Young's modulus": {"bar": "missed, with an error in a change of 21% (23% among films), against a bar of 11% and 64% for predicting no change", "least_change_taken_as_resolved": "26%"}, "refractive index": {"bar": "missed, with an error in a change of 4.1% among films, against a bar of 3.5% and 19% for predicting no change", "least_change_taken_as_resolved": "7%"}, "dielectric constant κ": {"bar": "missed, with an error in a change of 37% (45% among films), against a bar of 15% and 90% for predicting no change", "least_change_taken_as_resolved": "57%"}, "Tauc gap": {"bar": "missed, with an error in a change of 23%, against a bar of 9% and 39% for predicting no change", "least_change_taken_as_resolved": "26%"}, "mean bond length": {"bar": "missed, with an error in a change of 2.7% among films, against a bar of 2% and 22% for predicting no change", "least_change_taken_as_resolved": "4%"}, "mean coordination number": {"bar": "missed, with an error in a change of 13% (15% among films), against a bar of 10% and 69% for predicting no change", "least_change_taken_as_resolved": "17%"}}}, "known_limit": "In the comparison with measurements, five of nine films with much La or Zr had a calculated κ of 1.6 to 1.8 times the measured one, though two of LaLuO₃ had a third too little. So a rise in κ that comes from adding either may not be real.", "atoms_in_the_cell": {"O": 66, "Ta": 12, "Zr": 18}, "density_g_per_cm3": 6.925, "youngs_modulus_gpa": 145.673, "mean_coordination": 6.5, "mean_bond_length_angstrom": 2.087, "formation_energy_ev_per_atom": -3.414, "bulk_modulus_gpa": 141.261, "shear_modulus_gpa": 54.842, "failures": [], "structure_from_the_learned_potential": {"cubic_cell_side_angstrom": 10.564, "positions_angstrom": {"O": [[7.168, 0.157, 1.993], [0.925, 7.603, 7.28], [8.883, 0.392, 3.962], [3.512, 4.577, 7.049], [2.802, 4.561, 1.35], [9.428, 5.056, 9.18], [0.563, 3.056, 8.975], [7.216, 0.655, 8.315], [2.053, 9.171, 2.061], [8.583, 2.77, 8.459], [10.14, 2.112, 5.936], [8.476, 8.195, 5.121], [4.023, 7.14, 6.759], [5.829, 5.032, 1.667], [1.408, 9.671, 4.769], [9.993, 9.824, 6.439], [8.181, 3.75, 6.041], [3.332, 1.361, 9.626], [6.045, 5.845, 5.275], [8.607, 8.519, 7.927], [6.302, 4.025, 8.51], [10.155, 8.542, 3.179], [2.097, 5.379, 8.858], [9.968, 7.694, 9.692], [9.962, 6.159, 4.589], [3.885, 8.571, 4.098], [4.366, 10.478, 1.735], [9.575, 0.095, 9.08], [7.24, 6.742, 10.222], [6.529, 9.545, 10.158], [6.822, 2.55, 3.502], [4.024, 3.279, 4.054], [4.067, 5.706, 3.671], [0.173, 4.119, 1.073], [3.672, 10.392, 6.092], [4.043, 4.012, 9.821], [5.712, 9.351, 7.544], [1.972, 6.9, 5.052], [1.036, 4.69, 6.52], [9.107, 9.383, 1.085], [9.13, 1.853, 0.598], [6.294, 9.2, 5.118], [1.747, 7.084, 0.1], [1.309, 6.613, 2.56], [9.434, 6.424, 1.584], [1.488, 10.28, 7.841], [1.449, 3.976, 3.599], [2.308, 1.485, 4.517], [4.637, 6.57, 9.552], [4.016, 9.333, 9.93], [3.966, 7.177, 1.439], [6.248, 1.62, 10.522], [0.991, 9.563, 10.276], [7.39, 1.22, 5.926], [7.893, 4.243, 0.503], [2.238, 1.432, 1.897], [9.46, 3.309, 3.426], [2.436, 2.121, 6.938], [6.857, 7.75, 2.009], [9.318, 5.974, 7.03], [7.714, 5.396, 3.423], [6.997, 6.594, 7.465], [5.686, 3.459, 5.961], [5.099, 1.74, 7.595], [4.73, 2.719, 1.695], [4.821, 0.795, 4.048]], "Ta": [[5.667, 1.198, 2.406], [8.543, 6.73, 8.754], [2.131, 6.164, 6.834], [7.584, 5.982, 1.559], [6.99, 2.479, 7.407], [2.743, 3.155, 2.605], [8.651, 2.143, 4.566], [3.048, 7.09, 3.156], [4.673, 8.847, 6.004], [0.021, 9.252, 8.475], [3.072, 5.853, 10.457], [9.665, 3.433, 10.357]], "Zr": [[5.449, 7.993, 0.214], [2.905, 10.398, 3.49], [7.671, 9.773, 6.592], [10.451, 5.054, 2.969], [5.746, 4.439, 3.826], [5.37, 5.346, 7.171], [5.849, 3.618, 0.073], [1.094, 0.666, 6.119], [8.072, 6.219, 5.458], [5.21, 0.263, 9.067], [2.592, 3.231, 8.589], [4.079, 2.006, 5.725], [8.136, 0.264, 10.457], [0.112, 8.141, 5.144], [0.326, 8.114, 1.165], [8.282, 9.232, 2.948], [9.899, 3.951, 7.277], [2.636, 10.502, 0.33]]}}, "structure_relaxed_by_dft": {"cubic_cell_side_angstrom": 10.53, "positions_angstrom": {"O": [[7.157, 0.132, 2.005], [0.917, 7.569, 7.241], [8.854, 0.371, 3.966], [3.521, 4.563, 6.97], [2.784, 4.534, 1.337], [9.422, 5.035, 9.173], [0.579, 3.031, 8.954], [7.167, 0.707, 8.337], [2.104, 9.056, 2.069], [8.563, 2.775, 8.422], [10.099, 2.112, 5.908], [8.448, 8.166, 5.121], [3.981, 7.164, 6.773], [5.792, 5.011, 1.646], [1.406, 9.648, 4.737], [9.965, 9.795, 6.413], [8.154, 3.76, 5.994], [3.311, 1.348, 9.596], [5.973, 5.855, 5.347], [8.588, 8.51, 7.92], [6.293, 4.025, 8.523], [10.123, 8.509, 3.172], [2.115, 5.359, 8.79], [9.952, 7.665, 9.662], [9.915, 6.13, 4.58], [3.899, 8.556, 4.078], [4.36, 10.431, 1.727], [9.553, 0.12, 9.033], [7.227, 6.685, 10.194], [6.517, 9.504, 10.11], [6.812, 2.535, 3.487], [3.987, 3.317, 4.065], [4.087, 5.745, 3.609], [0.211, 4.075, 1.077], [3.64, 10.377, 6.035], [4.034, 3.991, 9.776], [5.697, 9.357, 7.502], [1.981, 6.89, 4.998], [1.036, 4.654, 6.468], [9.056, 9.313, 1.075], [9.115, 1.827, 0.616], [6.291, 9.202, 5.075], [1.716, 7.021, 0.089], [1.296, 6.578, 2.54], [9.394, 6.38, 1.593], [1.512, 10.24, 7.8], [1.47, 3.995, 3.622], [2.289, 1.52, 4.468], [4.657, 6.501, 9.43], [4.003, 9.279, 9.884], [3.959, 7.119, 1.358], [6.198, 1.596, 0.06], [0.976, 9.527, 10.265], [7.382, 1.218, 5.931], [7.883, 4.205, 0.535], [2.208, 1.388, 1.896], [9.437, 3.29, 3.391], [2.408, 2.119, 6.895], [6.814, 7.724, 1.979], [9.3, 5.953, 7.019], [7.629, 5.402, 3.449], [6.99, 6.622, 7.454], [5.688, 3.439, 5.942], [5.052, 1.763, 7.587], [4.67, 2.724, 1.713], [4.793, 0.829, 4.019]], "Ta": [[5.657, 1.198, 2.36], [8.543, 6.703, 8.734], [2.131, 6.131, 6.783], [7.545, 5.95, 1.57], [6.952, 2.5, 7.38], [2.723, 3.118, 2.606], [8.595, 2.136, 4.526], [3.023, 7.115, 3.099], [4.661, 8.838, 5.965], [0.029, 9.231, 8.447], [3.066, 5.819, 10.416], [9.644, 3.411, 10.33]], "Zr": [[5.454, 7.943, 0.167], [2.91, 10.375, 3.49], [7.68, 9.75, 6.546], [10.434, 5.024, 2.969], [5.697, 4.462, 3.887], [5.32, 5.421, 7.302], [5.829, 3.609, 0.099], [1.083, 0.675, 6.08], [8.023, 6.184, 5.467], [5.186, 0.267, 9.037], [2.585, 3.187, 8.56], [4.062, 2.034, 5.701], [8.125, 0.247, 10.435], [0.119, 8.105, 5.123], [0.312, 8.062, 1.164], [8.238, 9.177, 2.957], [9.873, 3.928, 7.238], [2.632, 10.443, 0.333]]}}, "run_times": ["melt and quench on the learned potential PET-MAD-S 1.6 (with VASP's single points, to correct its pressure), 6 runs (96 to 99 atoms): 2,937 to 3,166 s each on 4 vCPUs (Intel Xeon).", "r²SCAN+rVV10 relaxation in VASP, 6 runs (96 to 99 atoms): 292 to 1,304 s each on 16 vCPUs (AMD EPYC, Intel Xeon).", "r²SCAN response to a field in VASP, 4 runs (96 to 99 atoms): 1,890 to 2,385 s each on 16 vCPUs (AMD EPYC, Intel Xeon).", "r²SCAN+rVV10 force constants in VASP, 4 runs (96 to 99 atoms): 435 to 702 s each on 16 vCPUs (AMD EPYC, Intel Xeon).", "r²SCAN+rVV10 elastic constants in VASP, 6 runs (96 to 99 atoms): 502 to 1,195 s each on 16 vCPUs (AMD EPYC, Intel Xeon).", "HSE06 levels in VASP, 4 runs (96 to 99 atoms): 176 to 360 s each on 16 vCPUs (AMD EPYC, Intel Xeon).", "r²SCAN optical spectrum in VASP, 4 runs (96 to 99 atoms): 463 to 715 s each on 16 vCPUs (AMD EPYC, Intel Xeon)."]}